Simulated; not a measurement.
{"formula": "C14H11ClF3N", "space_group": "P-1", "property": "relaxed structure and formation energy", "method": {"name": "r²SCAN+rVV10", "program": "dft", "known_error": "On molecular and organic crystals with hydrogen in our tests, none with a Hubbard U, it put 14 formation energies 0.1 eV per atom below their measured enthalpies, and made volumes 5% too small, on average. Its competing phases and elements may have used any of our builds. Put on one zero, their energies agreed within 0.13 meV per atom in nine of ten, but about one magnetic run in fifty ended in another state."}, "notes": ["The hull is built from a list of measured and predicted phases of these elements, in the same method. Most of those were relaxed by a learned potential and then loosely by DFT, which in a few left the potential's cell as it was.", "The formation energy leaves out zero-point energy, which matters with so much hydrogen, and in our tests those of compounds rich in N–H bonds lay 0.06 to 0.19 eV per atom below their measured enthalpies.", "The cohesive energy is relative to free atoms, and not to free molecules.", "An organic compound can lie far above the hull and still keep, since its bonds change only over high barriers.", "The groups are judged by their atoms' distances, and leave out bonds to metals.", "A label such as C1 counts that element's sites, in the structure's order.", "The formation energy is relative to graphite, H₂ molecules, N₂ molecules, Cl₂ molecules and F₂ molecules.", "Our list of phases has no other structure of this formula, so none was compared.", "In a crystal of molecules, the gap in r²SCAN+rVV10 was typically 35 to 45% narrower than by G₀W₀ in our tests."], "structure": {"cell": {"a": 4.919, "b": 7.336, "c": 16.857, "alpha": 91.68, "beta": 91.49, "gamma": 93.91}, "sites": [["C", "2i", 0.0345, 0.2205, 0.31], ["C", "2i", 0.0253, 0.4267, 0.6319], ["C", "2i", 0.0707, 0.5756, 0.1095], ["C", "2i", 0.0617, 0.9471, 0.1274], ["C", "2i", 0.1202, 0.3315, 0.9306], ["C", "2i", 0.1575, 0.4656, 0.4054], ["C", "2i", 0.1458, 0.6717, 0.7276], ["C", "2i", 0.1856, 0.2884, 0.3767], ["C", "2i", 0.1822, 0.4936, 0.6985], ["C", "2i", 0.2545, 0.8599, 0.1696], ["C", "2i", 0.2618, 0.6693, 0.1619], ["C", "2i", 0.3655, 0.1668, 0.4205], ["C", "2i", 0.3758, 0.3791, 0.7357], ["C", "2i", 0.4559, 0.5637, 0.203], ["H", "2i", 0.057, 0.0823, 0.2879], ["H", "2i", 0.0454, 0.0932, 0.1288], ["H", "2i", 0.0668, 0.4286, 0.101], ["H", "2i", 0.0484, 0.289, 0.6089], ["H", "2i", 0.2761, 0.5191, 0.4569], ["H", "2i", 0.2662, 0.079, 0.95], ["H", "2i", 0.2578, 0.7259, 0.7805], ["H", "2i", 0.2766, 0.3958, 0.9703], ["H", "2i", 0.4035, 0.9421, 0.206], ["H", "2i", 0.3819, 0.2415, 0.7101], ["H", "2i", 0.4606, 0.4248, 0.1792], ["N", "2i", 0.1212, 0.1495, 0.9204], ["Cl", "2i", 0.4147, 0.7861, 0.937], ["F", "2i", 0.2399, 0.0928, 0.4835], ["F", "2i", 0.4388, 0.0253, 0.3745], ["F", "2i", 0.4032, 0.7436, 0.5507]], "relaxed_in": "r²SCAN+rVV10", "before_relaxation": {"source": "a measured one from the Crystallography Open Database", "space_group": "P-1", "cell": {"a": 5.023, "b": 7.364, "c": 17.304, "alpha": 92.66, "beta": 91.99, "gamma": 92.42}, "sites": [["C", "2i", 0.0229, 0.2271, 0.3088], ["C", "2i", 0.0501, 0.4202, 0.6373], ["C", "2i", 0.0604, 0.5774, 0.1093], ["C", "2i", 0.0599, 0.9469, 0.1213], ["C", "2i", 0.126, 0.3311, 0.9306], ["C", "2i", 0.1293, 0.4742, 0.4008], ["C", "2i", 0.1552, 0.668, 0.7295], ["C", "2i", 0.1629, 0.2966, 0.3744], ["C", "2i", 0.1979, 0.4898, 0.7027], ["C", "2i", 0.2492, 0.8597, 0.163], ["C", "2i", 0.2513, 0.6707, 0.1585], ["C", "2i", 0.3436, 0.1779, 0.4185], ["C", "2i", 0.3911, 0.3775, 0.741], ["C", "2i", 0.4446, 0.5654, 0.2], ["H", "2i", 0.0494, 0.1062, 0.2899], ["H", "2i", 0.0591, 0.076, 0.1241], ["H", "2i", 0.0605, 0.4485, 0.1035], ["H", "2i", 0.073, 0.2986, 0.6186], ["H", "2i", 0.2293, 0.5237, 0.445], ["H", "2i", 0.245, 0.0906, 0.9487], ["H", "2i", 0.2501, 0.7174, 0.7747], ["H", "2i", 0.257, 0.3958, 0.9632], ["H", "2i", 0.3784, 0.9283, 0.1949], ["H", "2i", 0.4, 0.2546, 0.7224], ["H", "2i", 0.4543, 0.4414, 0.183], ["N", "2i", 0.1228, 0.1488, 0.9233], ["Cl", "2i", 0.4138, 0.7843, 0.9392], ["F", "2i", 0.2201, 0.1023, 0.4763], ["F", "2i", 0.4337, 0.0426, 0.3748], ["F", "2i", 0.4416, 0.732, 0.5499]]}}, "values": {"formation_energy_eV_per_atom": -0.299, "energy_above_hull_meV_per_atom": 221, "cohesive_energy_eV_per_atom": 5.05, "band_gap_eV": 2.2, "gap_is_direct": false, "least_direct_gap_eV": 2.21, "density_g_per_cm3": 1.56, "volume_Å3_per_atom": 10.11, "magnetic_order": "none", "covalent_groups_of_non_metals_per_formula_unit": {"C14H11F3N": 1}, "dimensions_of_bonding": 0, "is_polar": false, "nearest_neighbours_Å": {"H–N": 1.03, "C–H": 1.08, "C–C": 1.35, "C–F": 1.35, "H–Cl": 2.32}, "neighbours": {"C1, C2, C3, C6, C7, C10, C13 and C14": "1 H at 1.08 to 1.09 Å and 2 C at 1.35 to 1.45 Å (C–C–C 120 to 127°)", "C4 and C5": "1 H at 1.08 Å, 1 N at 1.34 Å and 1 C at 1.37 Å (N–C–C 120°)", "C8, C9 and C11": "3 C at 1.39 to 1.49 Å", "C12": "3 F at 1.35 Å and 1 C at 1.49 Å", "H1, H2, H3, H4, H5, H7, H8, H9, H10 and H11": "1 C at 1.08 to 1.09 Å", "H6": "1 N at 1.03 Å, facing 1 Cl at 2.32 Å (N–H···Cl 134°)", "N": "1 H at 1.03 Å and 2 C at 1.34 Å (C–N–C 122°)", "Cl": "1 H at 2.32 Å", "F1, F2 and F3": "1 C at 1.35 Å"}, "lowest_mixture_of_other_formulas": [{"formula": "C", "share_of_atoms": 0.433}, {"formula": "NH4(HF)3F", "space_group": "R3c", "share_of_atoms": 0.3, "formation_energy_eV_per_atom": -1.365, "structure_is_from": "the Materials Project"}, {"formula": "CH4", "space_group": "I-43m", "share_of_atoms": 0.167, "formation_energy_eV_per_atom": -0.258, "structure_is_from": "the Materials Project"}, {"formula": "NH4(HCl)3Cl", "space_group": "R3c", "share_of_atoms": 0.1, "formation_energy_eV_per_atom": -0.674, "structure_is_by_analogy": true}], "energy_above_that_mixture_meV_per_atom": 221}, "measured": ["Measured at 123 K: a = 5.023 Å, b = 7.364 Å, c = 17.304 Å, α = 92.66°, β = 91.99° and γ = 92.42° (Yamada et al., CrystEngComm, 2013; COD 7210645). The relaxed volume is 5.0% smaller. In the measured cell, the relaxed fractional coordinates put every atom but H within 0.22 Å of its measured place, and every H within 0.32 Å. A measured place of H is often rough, above all where it was found with X-rays, which hardly see H and put it too near the atom that it is bonded to."], "notes_on_the_results": {"notes": ["DFT reaches this structure both by itself and after a learned potential has taken the relaxation's first steps. No distortion of lower symmetry was looked for, except any that an order of spins or orbitals brings, so the crystal may be unstable against one.", "Its volume ends 5% smaller than in the measured structure from which it began. The calculation leaves out thermal and zero-point expansion.", "The strongest bonds, judged by their lengths, form separate C₁₄H₁₁NF₃ groups and single Cl atoms, and the shortest contact between those is H–F at 2.29 Å. That joins two of one kind of part, and not parts of different kinds. Between atoms other than H it is F–F at 2.72 Å.", "No moments survive from a start with parallel spins.", "The band gap is indirect, from a point near k = (0.22, 0.06, 0.33) to Γ. The least direct gap lies at Γ. Here k is in the reciprocal axes of the conventional cell."]}, "run_times": {"relaxation_and_ground_state": ["The learned potential PET-MAD, first guess at the structure, which DFT may not use (60 atoms): 60 s on 4 vCPUs (AMD EPYC).", "r²SCAN+rVV10 single point, 2 runs (60 atoms, 18 k-points, spin-polarised): 19 to 20 s each on 16 vCPUs (Intel Xeon).", "r²SCAN+rVV10 relaxation, 5 runs (60 atoms): from 7 s (18 k-points, 2 steps) to 51 s (18 k-points, 14 steps) on 16 vCPUs, summing to 2.2 min.", "r²SCAN+rVV10 single point with band energies, 3 runs (60 atoms, 18 k-points): from 8 s (bands at 15 k-points) to 33 s (bands at 45 k-points) on 16 vCPUs, summing to 57 s.", "Together these used 65 vCPU-minutes."]}}